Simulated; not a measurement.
{"formula": "Y3AuSe2", "space_group": "Immm", "property": "Mössbauer parameters", "of": {"nucleus": "197Au"}, "method": {"name": "r²SCAN+rVV10", "program": "dft", "known_error": "Those of linear gold(I) were 11 to 38% too small, and those of square-planar gold(III) up to 1.9 mm/s off, most of all where the measured one is near zero."}, "notes": ["Spin–orbit coupling is left out, which can move the gradients at and beside Au. In our tests it moved some heavy elements' by next to nothing, and Bi's in Bi₂Se₃ by over half.", "The line was fitted to shifts from −1.47 to +2.45 mm/s, so one outside that range may be further off."], "values": {"sites": {"Au": {"isomer_shift_mm_per_s": null, "quadrupole_splitting_mm_per_s": 2.89, "Vzz_1e21_V_per_m2": 25.8, "asymmetry": 0.58, "Vzz_axis": "along a"}}}, "structure": {"cell": {"a": 3.983, "b": 5.845, "c": 12.649}, "sites": [["Y", "2a", 0, 0, 0], ["Y", "4i", 0, 0, 0.3361], ["Au", "2d", 0.5, 0, 0.5], ["Se", "4j", 0.5, 0, 0.1682]], "relaxed_in": "r²SCAN+rVV10", "starting_structure": "a calculated one from the Alexandria database"}, "ground_state": {"method": "r²SCAN+rVV10", "program": "dft", "energy_above_hull_meV_per_atom": 45, "magnetic_order": "none"}, "notes_on_the_results": {"notes": ["The parameters are for atoms at rest. Velocities are for the γ ray of 77.3 keV. The splitting has the sign of eQVzz, for the ground level's tabulated quadrupole moment Q of +547 mb (Stone, IAEA, INDC(NDS)-0833, 2021).", "At Au the isomer shift comes out as +8.15 mm/s.", "By Löwdin's projections in the DFT code, Au's d orbitals hold 9.54 electrons, and dxy + dx²−y² − (dxz + dyz)/2 − dz² is 0.00, with z along the axis of Vzz. These counts move charge from anions to cations, so they compare only between sites with like neighbours, and to about 0.03 electron. A positive imbalance makes Vzz more positive, but uneven p orbitals, which aren't counted, often outweigh it.", "The isomer shift is against a source in Pt, from the density at the nucleus by a straight line that is fitted to the measured shifts of 12 sites. It misses those by nearly a fifth of their range, so the shift isn't given as a value."]}, "run_times": {"this_property": ["r²SCAN+rVV10 single point with electric field gradients (6 atoms, 3,000 k-points): 53 s on 4 vCPUs (Intel Xeon).", "r²SCAN+rVV10 single point with electric field gradients on a coarser k-mesh as a check (6 atoms, 1,296 k-points): 66 s on 4 vCPUs (Intel Xeon).", "r²SCAN+rVV10 single point (6 atoms, 648 k-points): 22 s on 4 vCPUs (AMD EPYC).", "Together these used 9.4 vCPU-minutes."]}}